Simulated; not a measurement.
{"material": "amorphous Ga₄₀Sn₃₆Zn₂₄ oxide", "nominal_atomic_percent": {"Ga": 15.62, "O": 60.94, "Sn": 14.06, "Zn": 9.38}, "how_its_cells_were_made": "The learned potential PET-MAD-S 1.6 cooled 6 melts of about 100 atoms (starting temperature 3300 to 3700 K) at 72 to 82 K/ps, with its pressure corrected to DFT's, to 45% of their starting temperature, and then to 300 K in a few ps. VASP, in r²SCAN+rVV10 without spin, then relaxed each glass's atoms and volume at 0 K. Springs kept the hot anions from pairing. So fast a quench leaves more disorder than a real glass has, and the composition may really crystallise or unmix.", "cells": 6, "density": {"method": "The volume that VASP's r²SCAN+rVV10 gave after the learned potential's quench.", "known_error": "It was 4% from the measured density (root mean square) in 45 oxide glasses and dense films.", "g_per_cm3": 5.92}, "thermal_conductivity": {"method": "Calculated by the harmonic theory of Allen and Feldman, in r²SCAN+rVV10 without spin, by our plane-wave PAW DFT code. That relaxed each cell's atoms again at its volume, to 0.003 eV/Å, and found its force constants by perturbation theory, at 500 eV and Γ. They were interpolated to 4×4×4 wavevectors, with the long-ranged forces of the Born charges. A mode's diffusivity sums its couplings to the others by the heat flux, and we gave that sum's delta function a Gaussian's standard deviation of 1 to 1.1 meV, which is four spacings of the lower half of the modes. The modes have Bose–Einstein statistics, and the structure is frozen at every temperature. Anharmonicity, the long free paths of sound waves, any electrons' heat and a film's interfaces are left out.", "known_error": "It usually reads low, and it failed its check on films. For about 55 bulk oxide glasses at room temperature, it gave a median 0.8 of the measured value, and 0.65 to 1.1 for eight in ten. About a quarter of those were measured as diffusivities, which we multiplied by our own heat capacities. For 19 oxide and nitride films the median was 0.8 too, but that range was 0.5 to 1.6, and it predicted the changes between one laboratory's films no better than assuming none. In–Zn and In–Ga–Zn oxides read 0.45 to 0.75, and no oxide of Hf or Zr could be checked. Other temperatures are nearly unchecked, and the cold values can be much lower still, as Si₃N₄'s was at 100 K.", "numerical_tests": "In tests on three to fourteen oxide cells each, other k-points, a higher cutoff or HSE06 moved the value at 300 K by under 2%. Twice the atoms moved Al₂O₃'s by 2%, and SiO₂'s by −1 ± 8%. VASP's force constants, with our own sum, agreed within 3% in two cells.", "at_300_k_w_per_m_k": 0.832, "its_standard_error_over_the_cells": 0.02, "by_cell_at_300_k_w_per_m_k": {"1": 0.852, "2": 0.777, "3": 0.855, "4": 0.782, "5": 0.845, "6": 0.881}, "thermal_diffusivity_at_300_k_mm2_per_s": 0.323, "by_temperature_w_per_m_k": {"100 K": 0.454, "150 K": 0.606, "200 K": 0.709, "250 K": 0.781, "300 K": 0.832, "400 K": 0.894, "500 K": 0.928, "600 K": 0.949}}, "minimum_thermal_conductivity": {"method": "Cahill and Pohl's formula, for comparison, with the speeds of sound from Voigt's averages of VASP's r²SCAN+rVV10 elastic constants. For those a learned potential proposed how the ions follow a strain.", "known_error": "For about 75 oxides and nitrides, the value at 300 K was a median 1.0 times the measured one, and 0.7 to 1.6 for eight in ten. Such cells' Young's moduli average about a fifth under the measured ones, so the speeds are probably a tenth low.", "longitudinal_and_transverse_speeds_km_per_s": [5.27, 2.73], "at_300_k_w_per_m_k": 0.99, "at_high_temperature_w_per_m_k": 1.1}, "thermodynamics": {"method": "Our harmonic sums over the same r²SCAN+rVV10 modes of our DFT code, at constant volume.", "known_error": "They weren't checked against measurements. They leave out anharmonicity, expansion, the glass transition and the configurational entropy.", "heat_capacity_j_per_g_k": {"100 K": 0.185, "150 K": 0.275, "200 K": 0.344, "250 K": 0.396, "300 K": 0.435, "400 K": 0.484, "500 K": 0.512, "600 K": 0.529}, "vibrational_entropy_at_300_k_j_per_k_and_mole_of_atoms": 20.2, "zero_point_energy_mev_per_atom": 67.7}, "vibrations": {"method": "Our sums over the same harmonic r²SCAN+rVV10 modes and Allen–Feldman diffusivities of our DFT code, with the cells pooled. A participation ratio is 1 where all atoms share a mode's energy equally.", "known_error": "They weren't checked against measurements. In four cells of various glasses, VASP's wavenumbers agreed within about 5 cm⁻¹ (root mean square). So small a cell describes the lowest band poorly, and overstates a localised mode's participation ratio.", "columns": ["per cent of the modes", "their mean diffusivity in mm²/s", "per cent of the conductivity at 300 K", "their mean participation ratio at Γ", "per cent of the infrared intensity at Γ, by the Born charges of every cell"], "by_wavenumber_per_cm": {"0 to 50": [1.5, 0.925, 5.5, 0.18, 0.2], "50 to 100": [7.5, 0.496, 15.0, 0.27, 1.1], "100 to 150": [10.7, 0.425, 18.0, 0.33, 1.7], "150 to 200": [9.7, 0.397, 14.9, 0.39, 3.6], "200 to 250": [9.3, 0.341, 11.8, 0.41, 5.7], "250 to 300": [8.5, 0.277, 8.3, 0.4, 7.3], "300 to 350": [6.9, 0.226, 5.2, 0.36, 8.2], "350 to 400": [5.4, 0.195, 3.3, 0.26, 8.7], "400 to 450": [4.9, 0.203, 2.9, 0.23, 11.0], "450 to 500": [5.4, 0.224, 3.3, 0.23, 13.1], "500 to 550": [5.8, 0.24, 3.5, 0.25, 11.1], "550 to 600": [5.9, 0.227, 3.0, 0.25, 9.3], "600 to 650": [5.2, 0.21, 2.2, 0.22, 7.0], "650 to 700": [4.9, 0.186, 1.7, 0.18, 4.9], "700 to 750": [4.5, 0.143, 1.0, 0.16, 4.3], "750 to 800": [2.9, 0.077, 0.3, 0.08, 1.9], "800 to 850": [0.9, 0.03, 0.0, 0.04, 0.8], "850 to 900": [0.1, 0.027, 0.0, 0.01, 0.1]}}, "dielectric_response": {"method": "Perturbation theory in r²SCAN+rVV10 by our DFT code, on a shifted 2×2×2 mesh, with the ions' part from the harmonic modes at Γ. One soft mode can dominate that part in a cell, so these are medians over every cell.", "known_error": "These weren't themselves checked against measurements. In 356 oxide cells both constants were a median 2% above those of a method in VASP, whose static constant erred by about 25% against measured oxides. That one was 1.6 to 1.8 times too high for five of nine films with much La or Zr, and only 0.4 to 0.6 of the four highest measured constants, those of Nb₂O₅, SrTa₂O₆, LaLuO₃ and a bismuth borate.", "electronic_dielectric_constant": 4.03, "static_dielectric_constant": 13.5, "mean_born_charges_e": {"Ga": 3.02, "O": -2.04, "Sn": 4.0, "Zn": 2.2}}, "run_times": ["r²SCAN+rVV10 relaxation, perturbation theory with a field and Allen–Feldman sums in our DFT code, 6 runs (95 to 102 atoms): 512 to 754 s each on 16 vCPUs (AMD EPYC)."]}